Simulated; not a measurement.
{"formula": "BiCoO3", "space_group": "Pnma", "property": "relaxed structure and formation energy", "method": {"name": "r²SCAN+U (U = 2.3 eV on Co)", "program": "dft", "known_error": "On oxides and halides with a U in our tests, it missed measured formation enthalpies by 0.03 eV per atom and volumes by 1% on average. Its competing phases and elements may have used one too. Put on one zero, their energies agreed within 0.13 meV per atom in nine of ten, but about one magnetic run in fifty ended in another state."}, "notes": ["A learned potential took the relaxation's first steps, and DFT finished it. No distortion of lower symmetry was looked for, except any that an order of spins or orbitals brings, so the crystal may be unstable against one.", "The values with spin–orbit coupling rest on a further run, with no atom moved and the spins started along c. All the others leave it out. In our tests on four compounds of Pb, formation energies lay 0.12 eV per atom below measured enthalpies on average without the coupling, and 0.03 below with it.", "The hull is built from a list of measured and predicted phases of these elements, in the same method. Most of those were relaxed by a learned potential and then loosely by DFT, which in a few left the potential's cell as it was.", "The energies of the metals with a U, and of O₂, F₂ and Cl₂, each have a shift that is fitted to measured formation enthalpies.", "A label such as O1 counts that element's sites, in the structure's order.", "The formation energy is relative to rhombohedral Bi, Co's fitted energy and O₂'s fitted energy.", "In our tests on oxides, the gap in r²SCAN with a U missed measured ones by 0.5 eV on average, and was about as often too wide as too narrow.", "r²SCAN+U can choose the wrong magnetic order, or give one to a crystal that really has none."], "caution": "Some of these results are doubtful; see the notes after them.", "values": {"formation_energy_eV_per_atom": -1.211, "energy_above_hull_meV_per_atom": 102, "band_gap_eV": 1.1, "gap_is_direct": false, "least_direct_gap_eV": 1.13, "density_g_per_cm3": 8.9, "volume_Å3_per_atom": 11.79, "magnetic_order": "antiferromagnetic", "kind_of_order_is_decided_in_this_method": false, "net_moment_μB_per_formula_unit": 0.0, "formation_energy_with_spin_orbit_eV_per_atom": -1.112, "band_gap_with_spin_orbit_eV": 1.03, "dimensions_of_bonding": 3, "is_polar": false, "nearest_neighbours_Å": {"Co–O": 1.91, "Bi–O": 2.23}, "neighbours": {"Bi": "8 O at 2.23 to 2.74 Å [2 more O at 3.23 to 3.24 Å]", "Co": "6 O (2 at 1.91, 2 at 2.05 and 2 at 2.09 Å) [CoO₆ octahedron]", "O1": "2 Co at 2.05 Å and 2 Bi at 2.23 and 2.39 Å", "O2": "2 Co at 1.91 and 2.09 Å (149° apart) and 3 Bi (1 at 2.39, 1 at 2.65 and 1 at 2.74 Å)"}, "shortest_distances_of_other_pairs_Å": {"Bi–Co": 3.18, "Bi–Bi": 3.85, "Co–Co": 3.86}, "lowest_mixture_of_other_formulas": [{"formula": "Co3O4", "space_group": "Fd-3m", "share_of_atoms": 0.467, "formation_energy_eV_per_atom": -1.309, "structure_is_from": "the Materials Project"}, {"formula": "Bi4O7", "space_group": "P-1", "share_of_atoms": 0.367, "formation_energy_eV_per_atom": -1.291, "structure_is_from": "the Materials Project"}, {"formula": "Bi2O3", "space_group": "P2_1/c", "share_of_atoms": 0.167, "formation_energy_eV_per_atom": -1.373, "structure_is_from": "the Materials Project"}], "energy_above_that_mixture_meV_per_atom": 102}, "measured": ["Measured on BiCoO3 (tetragonal perovskite, P4mm): band gap 1.7 eV (powder, soft X-ray emission and absorption)."], "structure": {"cell": {"a": 5.529, "b": 7.914, "c": 5.389}, "sites": [["Bi", "4c", 0.0486, 0.25, 0.4982], ["Co", "4a", 0, 0, 0], ["O", "4c", 0.4695, 0.25, 0.5957], ["O", "8d", 0.2078, 0.5405, 0.6813]], "relaxed_in": "r²SCAN+U (U = 2.3 eV on Co)", "before_relaxation": {"source": "a calculated one from the Materials Project", "space_group": "Pnma", "cell": {"a": 5.509, "b": 7.629, "c": 5.365}, "sites": [["Bi", "4c", 0.054, 0.25, 0.4899], ["Co", "4a", 0, 0, 0], ["O", "4c", 0.4765, 0.25, 0.5833], ["O", "8d", 0.207, 0.5416, 0.7045]]}}, "notes_on_the_results": {"notes": ["Another structure of this formula, one from the Materials Project in space group P4mm, lies 59 meV per atom below the crystal. That structure has a formation energy of −1.271 eV per atom and 13.2 Å³ per atom, and is listed with 5 atoms in its primitive cell. On its own mesh of k-points, that structure's gap is 2.1 eV in r²SCAN+U (a full calculation may find another magnetic order, and a gap that differs by about 1 eV). The Materials Project or the COD lists a sample in that space group.", "Occupations of the d shells' natural orbitals, out of 1 for each spin, with U = 2.3 eV on Co: Co, majority 1.00 × 3, 0.99, 0.98 and minority 1.00, 0.41, 0.22, 0.18, 0.16.", "The electrons with a U may settle in several states, and this is the lowest that a search found in this cell.", "The band gap is indirect, from the zone-boundary point k = (0, 0.5, 0.5) to a point near k = (0, 0.22, 0.17). The least direct gap lies at the zone-boundary point k = (0, 0.5, 0.5). Here k is in the reciprocal axes of the conventional cell."]}, "run_times": {"relaxation_and_ground_state": ["r²SCAN+U single point, 23 runs (20 atoms): from 10 s (90 k-points, light settings) to 84 s (200 k-points, spin-polarised) on 4 vCPUs, summing to 11 min.", "r²SCAN+U single point, 14 runs (spin-polarised): from 9 s (20 atoms, 120 k-points, light settings) to 38 s (20 atoms, 392 k-points) on 16 vCPUs (AMD EPYC), summing to 4.0 min.", "r²SCAN+U search for the lowest filling of the orbitals, 4 runs (20 atoms, 18 k-points, spin-polarised, light settings): 85 s to 14 min each on 4 vCPUs, summing to 27 min.", "r²SCAN+U relaxation, 2 runs (20 atoms, spin-polarised): 30 s (96 k-points, 6 steps) and 54 s (150 k-points, 10 steps) on 16 vCPUs.", "r²SCAN+U relaxation, 3 runs (20 atoms): from 37 s (90 k-points, 7 steps) to 45 s (72 k-points, spin-polarised, 8 steps) on 4 vCPUs, summing to 2.1 min.", "r²SCAN+U single point with band energies, 3 runs (20 atoms, 180 k-points, spin-polarised): from 31 s (bands at 6 k-points) to 1.9 min (bands at 94 k-points) on 4 vCPUs, summing to 3.3 min.", "r²SCAN+U single point with band energies (20 atoms, 180 k-points, bands at 47 k-points, spin-polarised): 4 s on one H100 GPU.", "r²SCAN+U+SOC single point with band energies (20 atoms, 24 k-points, bands at 15 k-points): 86 s on 16 vCPUs (AMD EPYC).", "Together these used 4.7 vCPU-hours and 4 s of an H100."]}}